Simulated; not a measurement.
{"formula": "TiNb2Zn", "space_group": "P4mm", "property": "plasma frequency and Fermi velocity", "method": {"name": "r²SCAN", "program": "The DFT code and BoltzTraP2 26.3.1", "known_error": "In our tests on 28 metals, its plasma frequencies missed the measured ones by 13% in the median and were mostly too high, most of all in the magnets Fe and FeSn, at 1.7 and 2.6 times the measured."}, "notes": ["BoltzTraP2 interpolated the bands from 387 irreducible k-points. The sums over the Fermi surface are at 300 K, without spin–orbit coupling. The plasma frequency is Drude's, unscreened. All electrons are taken to have one mean free path λ, which isn't calculated. Correlations that make electrons heavier are left out.", "These are the figures of the magnetic order that is given, and can change much with that order."], "caution": "The crystal's structure or ground state is in some doubt; see the notes after the results.", "values": {"plasma_frequency_eV": 3.86, "rms_fermi_velocity_1e5_m_per_s": 3.54, "resistivity_times_mean_free_path_1e-16_ohm_m2": 12.7, "lowest_plasma_frequency_eV": 3.05, "highest_plasma_frequency_eV": 4.21, "resistivity_times_mean_free_path_along_best_axis_1e-16_ohm_m2": 10.4, "resistivity_times_mean_free_path_along_worst_axis_1e-16_ohm_m2": 23.0}, "structure": {"cell": {"a": 3.339, "c": 6.011}, "sites": [["Ti", "1a", 0, 0, 0], ["Nb", "1a", 0, 0, 0.4987], ["Nb", "1b", 0.5, 0.5, 0.2547], ["Zn", "1b", 0.5, 0.5, 0.7565]], "relaxed_in": "r²SCAN", "starting_structure": "a calculated one from the Alexandria database"}, "ground_state": {"method": "r²SCAN", "program": "dft", "energy_above_hull_meV_per_atom": 59, "magnetic_order": "antiferromagnetic", "kind_of_order_is_decided_in_this_method": false}, "notes_on_the_results": {"notes": ["The plasma frequency is 4.21 eV in the ab plane and 3.05 along c, with a root mean square of 3.86. On their own k-mesh, these sums have 0.76 states per eV and atom at the Fermi level.", "The resistivity times λ is 10.4 × 10⁻¹⁶ Ω m² in the ab plane and 23.0 along c, with a harmonic mean of 12.7.", "The remaining notes are on the crystal's structure and ground state.", "The magnetic order is undecided, since the lowest states are too close to rank with confidence. Only some starts reach its moments, and DFT often gives such a metal moments that the real one lacks, so this one's may not be real."]}, "run_times": {"this_property": ["r²SCAN single point with band energies, 5 runs (8 atoms, 1,568 k-points, spin-polarised): from 32 s (bands at 65 k-points) to 52 s (bands at 387 k-points) on 16 vCPUs (AMD EPYC), summing to 3.6 min.", "BoltzTraP2, band interpolation and Boltzmann transport, 3 runs (8 atoms): from 7 s (14 bands, 65 irreducible k-points) to 9 s (16 bands, 387 irreducible k-points) on 4 vCPUs (AMD EPYC), summing to 23 s.", "Together these used 60 vCPU-minutes."]}}